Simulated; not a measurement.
{"formula": "SbNSe", "space_group": "P2_1/c", "property": "effective masses", "method": {"name": "r²SCAN+rVV10 without spin–orbit coupling or phonons, as the bare bands' conductivity masses, averaged over each edge's carriers at 300 K", "program": "The DFT code and BoltzTraP2 26.3.1", "known_error": "In our tests against HSE06 with spin–orbit coupling, r²SCAN's mean masses were 8% off for the electrons of 12 semiconductors and 13% off for the holes of nine, which were mostly too light."}, "notes": ["The layers lie in the bc plane.", "A carrier's mass is the harmonic mean over directions.", "The distance to the next band is the least at one k-point, among the states within 0.1 eV of the edge.", "Spin–orbit coupling on its heavy atoms can change the masses markedly.", "Spin–orbit coupling splits a degenerate valence top, and can make the holes' density-of-states mass lighter.", "Values are capped at 50 mₑ. A heavier mass is only rough, and the interpolation's noise can make it far too light.", "Coordinates of k are in the reciprocal axes of the conventional cell.", "The remaining notes are on the crystal's structure and ground state.", "The gap in r²SCAN+rVV10 is typically 20 to 30% too narrow, by our tests.", "With spin–orbit coupling a gap in r²SCAN+rVV10 is usually too narrow, so it needn't be nearer the real one than the gap without."], "values": {"electron_mass_mₑ": 0.75, "electron_masses_by_direction_mₑ": {"along b": 0.31, "at 2° from the normal to the ab plane": 1.5, "at 2° from a": 13}, "electron_mass_within_layers_mₑ": 0.51, "electron_density_of_states_mass_mₑ": 1.6, "effective_density_of_conduction_states_at_300_K_per_cm3": 4.9e+19, "conduction_bottom_at": "zone-boundary point k = (0.5, 0, 0)", "distance_to_the_next_conduction_band_eV": 0.13, "hole_mass_mₑ": 0.54, "hole_masses_by_direction_mₑ": {"along c": 0.32, "along b": 0.42, "normal to the bc plane": "over 50"}, "hole_mass_within_layers_mₑ": 0.36, "hole_density_of_states_mass_mₑ": 3.6, "effective_density_of_valence_states_at_300_K_per_cm3": 1.7e+20, "valence_top_at": "zone-boundary point k = (0.5, 0.5, −0.5)", "distance_to_the_next_valence_band_eV": 0.0}, "structure": {"cell": {"a": 8.818, "b": 5.057, "c": 8.945, "beta": 93.72}, "sites": [["Sb", "4e", 0.0904, 0.1725, 0.1017], ["N", "4e", 0.4762, -0.0183, 0.054], ["Se", "4e", 0.1656, 0.6867, 0.8058]], "relaxed_in": "r²SCAN+rVV10", "starting_structure": "a calculated one from the Alexandria database"}, "ground_state": {"method": "r²SCAN+rVV10", "program": "dft", "energy_above_hull_meV_per_atom": 95, "magnetic_order": "none"}, "notes_on_the_results": {"notes": ["Holes, whose edge lies at the zone-boundary point k = (0.5, 0.5, −0.5): 0.32 mₑ along c, 0.42 along b and 72 normal to the bc plane, with a harmonic mean of 0.54. Within the layers the mass runs from 0.32 mₑ along c to 0.42 along b, with a harmonic mean of 0.36. Their density-of-states mass, with all bands and valleys, is 3.61 mₑ. Two bands meet at the edge, to within 5 meV."]}, "run_times": {"this_property": ["r²SCAN+rVV10 single point with band energies, 6 runs (12 atoms, 24 k-points): from 9 s (bands at 46 k-points) to 24 s (bands at 320 k-points) on 16 vCPUs (AMD EPYC), summing to 1.7 min.", "r²SCAN+rVV10 single point with band energies (12 atoms, 24 k-points, bands at 2 k-points): 9 s on 4 vCPUs (AMD EPYC).", "BoltzTraP2, band interpolation and Boltzmann transport (12 atoms, 5 bands, 812 irreducible k-points): 21 s on 4 vCPUs (Intel Xeon).", "Together these used 30 vCPU-minutes."]}}